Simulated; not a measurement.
{"formula": "BaMgIn2Sn", "space_group": "Imm2", "property": "relaxed structure and formation energy", "method": {"name": "r²SCAN", "program": "dft", "known_error": "On alloys and other crystals with few anions or none in our tests, it missed measured formation enthalpies by 0.05 eV per atom and volumes by 1.5% on average. Its competing phases and elements may have used any of our builds. Put on one zero, their energies agreed within 0.13 meV per atom in nine of ten, but about one magnetic run in fifty ended in another state."}, "notes": ["A learned potential took the relaxation's first steps, and DFT finished it. No distortion of lower symmetry was looked for, except any that an order of spins or orbitals brings, so the crystal may be unstable against one.", "The values with spin–orbit coupling rest on a further run, with no atom moved. All the others leave it out.", "The hull is built from a list of measured and predicted phases of these elements, in the same method. Most of those were relaxed by a learned potential and then loosely by DFT, which in a few left the potential's cell as it was.", "The states at the Fermi level are averaged over about 0.1 eV.", "A label such as In1 counts that element's sites, in the structure's order.", "Our list of phases has no other structure of this formula, so none was compared.", "r²SCAN puts grey tin, the reference for Sn, about 0.1 eV per atom too far below white tin, the metal (against the real difference in Mehl et al., arXiv:2010.07168). So a metal's formation energy can be about 0.1 eV too high for each Sn atom, as our fit to measured intermetallics also finds, with a wide scatter. That changes its energy above the hull only where elemental Sn is a competing phase."], "structure": {"cell": {"a": 4.945, "b": 4.939, "c": 12.252}, "sites": [["Ba", "2a", 0, 0, 0], ["Mg", "2b", 0, 0.5, 0.2519], ["In", "2a", 0, 0, 0.6216], ["In", "2b", 0, 0.5, 0.748], ["Sn", "2a", 0, 0, 0.3879]], "relaxed_in": "r²SCAN", "before_relaxation": {"source": "a calculated one from the Alexandria database", "space_group": "Imm2", "cell": {"a": 4.947, "b": 4.951, "c": 12.487}, "sites": [["Ba", "2a", 0, 0, 0], ["Mg", "2b", 0, 0.5, 0.2525], ["In", "2a", 0, 0, 0.6208], ["In", "2b", 0, 0.5, 0.7491], ["Sn", "2a", 0, 0, 0.3883]]}}, "values": {"formation_energy_eV_per_atom": -0.503, "energy_above_hull_meV_per_atom": 43, "cohesive_energy_eV_per_atom": 2.86, "band_gap_eV": 0.0, "states_at_fermi_level_per_eV_per_atom": 0.26, "unenhanced_sommerfeld_coefficient_mJ_per_K2_per_mol_of_atoms": 0.61, "density_g_per_cm3": 5.66, "volume_Å3_per_atom": 29.92, "magnetic_order": "none", "formation_energy_with_spin_orbit_eV_per_atom": -0.507, "band_gap_with_spin_orbit_eV": 0.0, "states_at_fermi_level_with_spin_orbit_per_eV_per_atom": 0.25, "dimensions_of_bonding": 3, "is_polar": true, "nearest_neighbours_Å": {"In–Sn": 2.86, "In–In": 2.91, "Mg–In": 2.94, "Ba–Sn": 3.75}, "neighbours": {"Ba": "4 Sn at 3.75 Å, 8 In (4 at 3.80, 2 at 3.92 and 2 at 3.95 Å) and 4 Mg (2 at 3.92 and 2 at 3.95 Å)", "Mg": "6 In (2 at 2.94 and 4 at 3.49 Å), 2 Sn at 2.98 Å and 4 Ba (2 at 3.92 and 2 at 3.95 Å) [distorted cuboctahedron]", "In1": "1 Sn at 2.86 Å, 2 In at 2.91 Å, 2 Mg at 2.94 Å and 4 Ba at 3.80 Å", "In2": "2 In at 2.91 Å, 2 Sn at 3.01 Å, 4 Mg at 3.49 Å and 4 Ba (2 at 3.92 and 2 at 3.95 Å) [distorted cuboctahedron]", "Sn": "3 In (1 at 2.86 and 2 at 3.01 Å), 2 Mg at 2.98 Å and 4 Ba at 3.75 Å"}, "lowest_mixture_of_other_formulas": [{"formula": "BaIn4", "space_group": "I4/mmm", "share_of_atoms": 0.5, "formation_energy_eV_per_atom": -0.513, "structure_is_from": "the Materials Project"}, {"formula": "BaMg2Sn2", "space_group": "P4/nmm", "share_of_atoms": 0.5, "formation_energy_eV_per_atom": -0.578, "structure_is_from": "the Materials Project"}], "energy_above_that_mixture_meV_per_atom": 43}, "notes_on_the_results": {"notes": ["The formation energy is relative to bcc Ba, hcp Mg, tetragonal In and grey Sn.", "No moments survive from a start with parallel spins.", "It has no gap, as the valence and conduction bands overlap, by at least 0.57 eV.", "With spin–orbit coupling it has no gap, as the valence and conduction bands overlap by at least 0.53 eV. Without it there is none, as they overlap by at least 0.57 eV. The two overlaps come from different k-points, so a change in them needn't all be the coupling's."]}, "run_times": {"relaxation_and_ground_state": ["The learned potential PET-MAD, first guess at the structure, which DFT may not use (5 atoms): 11 s on 4 vCPUs (AMD EPYC).", "r²SCAN single point, 4 runs (5 atoms): from 10 s (200 k-points, light settings) to 20 s (576 k-points) on 4 vCPUs (AMD EPYC), summing to 58 s.", "r²SCAN relaxation (5 atoms, 243 k-points, 5 steps): 21 s on 4 vCPUs (Intel Xeon).", "r²SCAN single point with band energies, 3 runs (5 atoms, 288 k-points): from 14 s (bands at 55 k-points) to 27 s (bands at 258 k-points) on 4 vCPUs, summing to 67 s.", "r²SCAN single point with band energies (5 atoms, 288 k-points, bands at 812 k-points): 14 s on 16 vCPUs (AMD EPYC).", "r²SCAN single point with density of states (5 atoms, 144 k-points, 1,152-point k-mesh for the density of states): 18 s on 4 vCPUs (Intel Xeon).", "r²SCAN+SOC single point with density of states (5 atoms, 144 k-points, 1,152-point k-mesh for the density of states): 24 s on 16 vCPUs (AMD EPYC).", "r²SCAN+SOC single point with band energies (5 atoms, 144 k-points, bands at 13 k-points): 21 s on 4 vCPUs (AMD EPYC).", "Together these used 23 vCPU-minutes."]}}